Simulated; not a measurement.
{"material": "K₀.₅Ag₀.₅NbO₃/KTa₀.₅Nb₀.₅O₃ on KTa₀.₅Nb₀.₅O₃(001)", "family": "junctions of perovskite oxides", "design": {"substrate": "KTa0.5Nb0.5O3", "face": "001", "first": "K0.5Ag0.5NbO3", "second": "KTa0.5Nb0.5O3"}, "junction": "K₀.₅Ag₀.₅NbO₃/KTa₀.₅Nb₀.₅O₃ on KTa₀.₅Nb₀.₅O₃(001)", "structure": "perovskite", "substrate": "KTa₀.₅Nb₀.₅O₃", "face": "(001)", "method": {"program": "dft", "version": "0.2.0 for most permittivities and relaxations of superlattices", "settings": "PAW at 520 eV. Each layer is relaxed in r²SCAN as a strained bulk crystal. Its band edges are those of a dielectric-dependent hybrid, which is PBE0 with its share of exact exchange set once to the inverse of the layer's electronic permittivity in r²SCAN. r²SCAN adds the shifts from a finer k-mesh and from spin–orbit coupling. The potentials at the atoms of an r²SCAN superlattice line up the two layers, whose middles are held while the interfaces relax, and the barriers are the mean of its two interfaces'."}, "check_against_measurements": {"summary": "The barrier for holes was compared with five measured junctions (Schafranek et al., 2011; Treske et al., 2015; Baniecki et al., 2017; Kim et al., 2019; Hoffmann et al., 2026), which are too few for a verdict. Two of the five are photoemission values that their authors think 0.3 and 0.4 eV too small, and two more junctions were left out since laboratories disagree. Its mean error was 0.58 eV in a value, more than the measured values' mean size of 0.34 eV, and 0.43 eV in a change between two junctions, which beats predicting no change (0.73 eV) only through one of the five. Two barriers calculated as 1.1 eV were measured as 0.16 and 0.30 eV, and one calculated as −0.54 eV as 0.15 eV. HSE06, which hadn't been chosen beforehand, did better on the same five, with 0.37 eV in a value and 0.16 eV in a change. The barrier for electrons did worse than predicting no change, with a mean error of 1.2 eV on six junctions, whose values were derived from valence offsets and gaps, or from tunnelling fits that their authors call underestimates (Kim et al., 2017 and 2019; Cho et al., 2021). Alloys and the gaps are unchecked.", "properties": {"barrier for holes": {"bar": "missed, with too few cases, an error in a change of 0.43 eV, against a bar of 0.35 and 0.73 for predicting no change, and an error in a value of 0.58 eV, against a bar of 0.17", "least_change_taken_as_resolved": "0.75 eV"}}, "failed": {"barrier for electrons": "an error in a change of 0.83 eV, against a bar of 0.13 and 0.27 for predicting no change"}}, "warnings": "An alloy is one small ordered cell, the interfaces are undoped, and the atoms don't vibrate. Whether a layer could be grown, or would relax its strain, separate or take another structure, is untested. Each bulk layer keeps a centre of inversion, so a ferroelectric is calculated unpolarised. The superlattice's free planes can polarise. In five junctions with a titanate, barring their moves in the plane changed the r²SCAN line-up by up to 0.05 eV. Relaxed in the DFT code's r²SCAN, eleven alloys' lattice constants lay from 0.1% below to 0.8% above the interpolated ones, so an alloy's strains can be out by that much. Two B cations in equal amounts are in rock-salt order, whose gap may be far from a random alloy's. The layers share an AO plane at one interface and a BO₂ plane at the other, and the barriers are the mean of the two. Those planes leave no charge even where the cations' valences differ, so any electron gas is left out.", "definitions": "The barrier for electrons is the second layer's conduction edge less the first's, and that for holes is the first's valence edge less the second's. Of the four methods, the last is the result, and the only one that the check against measurements speaks of. The substrate only sets the lattice in the plane. Strain is positive under tension, against a lattice that in an alloy is interpolated linearly between calculated ones.", "barriers_from_the_first_layer_into_the_second_eV": {"r²SCAN": {"electrons": 0.209, "holes": 0.182}, "HSE06": {"electrons": 0.239, "holes": 0.183}, "dielectric-dependent hybrid": {"electrons": 0.298, "holes": 0.333}, "that hybrid with spin–orbit coupling": {"electrons": 0.233, "holes": 0.343}}, "calculated_alignment": "straddling (type I)", "layers": [{"material": "K₀.₅Ag₀.₅NbO₃", "is_an_ordered_model_of_an_alloy": true, "strains_along_the_cell_vectors_in_the_plane_percent": [0.79, 0.79], "principal_strains_in_the_plane_percent": [0.79, 0.79], "strain_along_the_growth_percent": 0.25, "mean_bonds_A": {"Nb–O": 1.993}, "mean_B_O_B_angles_degrees": {"in the plane": 179.8, "across the plane": 179.8}, "electronic_permittivity_r2scan": 6.22, "share_of_exact_exchange": 0.161, "orbitals_of_the_edges_r2scan": {"valence": {"O 2p": 0.84, "Ag 4d": 0.158}, "conduction": {"Nb 4d": 1.0}}, "gap_eV": {"r²SCAN": 1.852, "HSE06": 2.738, "dielectric-dependent hybrid": 2.741, "that hybrid with spin–orbit coupling": 2.712}, "structure_before_relaxing_A": {"symbols": ["O", "O", "O", "O", "O", "O", "O", "O", "O", "O", "O", "O", "Nb", "Nb", "Nb", "Nb", "K", "Ag", "K", "Ag"], "cell": [[5.647, 0.0, 0.0], [0.0, 5.647, 0.0], [0.0, 0.0, 7.886897]], "positions": [[1.270575, 1.552925, -0.197168], [4.094075, 1.270575, 0.197168], [1.552925, 4.376425, -0.197168], [4.376425, 4.094075, 0.197168], [0.282356, 0.0, 1.971724], [2.541144, 2.8235, 1.971724], [1.270575, 1.552925, 4.140617], [4.094075, 1.270575, 3.74628], [1.552925, 4.376425, 4.140617], [4.376425, 4.094075, 3.74628], [-0.282356, 0.0, 5.915173], [3.105856, 2.8235, 5.915173], [0.0, 0.0, 0.0], [2.8235, 2.8235, 0.0], [0.0, 0.0, 3.943448], [2.8235, 2.8235, 3.943448], [2.8235, 0.0, 1.971724], [0.0, 2.8235, 1.971724], [2.8235, 0.0, 5.915173], [0.0, 2.8235, 5.915173]]}, "structure_after_relaxing_A": {"symbols": ["O", "O", "O", "O", "O", "O", "O", "O", "O", "O", "O", "O", "Nb", "Nb", "Nb", "Nb", "K", "Ag", "K", "Ag"], "cell": [[5.647, 0.0, 0.0], [0.0, 5.647, 0.0], [0.0, 0.0, 7.943501]], "positions": [[1.412545, 1.410947, 7.941727], [4.237133, 1.413621, -0.00218], [1.409867, 4.233379, 7.945681], [4.234455, 4.236053, 0.001773], [-0.000233, 0.003247, 1.985875], [2.823657, 2.821121, 1.985875], [1.412545, 1.410947, 3.973524], [4.237133, 1.413621, 3.97393], [1.409867, 4.233379, 3.96957], [4.234455, 4.236053, 3.969977], [5.647233, -0.003247, 5.957626], [2.823343, 2.825879, 5.957626], [0.0, -0.0, -0.0], [2.8235, 2.8235, -0.0], [0.0, -0.0, 3.97175], [2.8235, 2.8235, 3.97175], [2.82342, 7.1e-05, 1.985875], [6.3e-05, 2.824163, 1.985875], [2.82358, -7.1e-05, 5.957626], [-6.3e-05, 2.822837, 5.957626]]}}, {"material": "KTa₀.₅Nb₀.₅O₃", "is_an_ordered_model_of_an_alloy": true, "strains_along_the_cell_vectors_in_the_plane_percent": [0.0, 0.0], "principal_strains_in_the_plane_percent": [0.0, 0.0], "strain_along_the_growth_percent": 0.01, "mean_bonds_A": {"Ta–O": 1.995, "Nb–O": 1.998}, "mean_B_O_B_angles_degrees": {"in the plane": 180.0, "across the plane": 180.0}, "electronic_permittivity_r2scan": 5.31, "share_of_exact_exchange": 0.188, "orbitals_of_the_edges_r2scan": {"valence": {"O 2p": 1.0}, "conduction": {"Ta 5d": 0.425, "Nb 4d": 0.57}}, "gap_eV": {"r²SCAN": 2.243, "HSE06": 3.16, "dielectric-dependent hybrid": 3.372, "that hybrid with spin–orbit coupling": 3.288}, "structure_before_relaxing_A": {"symbols": ["O", "O", "O", "O", "O", "O", "O", "O", "O", "O", "O", "O", "Ta", "Nb", "Nb", "Ta", "K", "K", "K", "K"], "cell": [[5.647, 0.0, 0.0], [0.0, 5.647, 0.0], [0.0, 0.0, 7.986]], "positions": [[1.270575, 1.552925, -0.199652], [4.094075, 1.270575, 0.199652], [1.552925, 4.376425, -0.199652], [4.376425, 4.094075, 0.199652], [0.282348, 0.0, 1.9965], [2.541152, 2.8235, 1.9965], [1.270575, 1.552925, 4.192652], [4.094075, 1.270575, 3.793348], [1.552925, 4.376425, 4.192652], [4.376425, 4.094075, 3.793348], [-0.282348, 0.0, 5.9895], [3.105848, 2.8235, 5.9895], [0.0, 0.0, 0.0], [2.8235, 2.8235, 0.0], [0.0, 0.0, 3.993], [2.8235, 2.8235, 3.993], [2.8235, 0.0, 1.9965], [0.0, 2.8235, 1.9965], [2.8235, 0.0, 5.9895], [0.0, 2.8235, 5.9895]]}, "structure_after_relaxing_A": {"symbols": ["O", "O", "O", "O", "O", "O", "O", "O", "O", "O", "O", "O", "Ta", "Nb", "Nb", "Ta", "K", "K", "K", "K"], "cell": [[5.647, 0.0, 0.0], [0.0, 5.647, 0.0], [-1.2e-05, 0.0, 7.986688]], "positions": [[1.410686, 1.41068, 7.986682], [4.236313, 1.410696, -1e-06], [1.410675, 4.236304, 7.986689], [4.236302, 4.23632, 6e-06], [-4e-06, 1e-05, 1.995124], [2.823498, 2.82351, 1.99822], [1.412807, 1.412804, 3.993343], [4.234192, 1.41282, 3.993338], [1.412796, 4.23418, 3.99335], [4.234181, 4.234196, 3.993345], [5.646992, -1e-05, 5.991564], [2.823489, 2.82349, 5.988467], [-0.0, -0.0, -0.0], [2.8235, 2.8235, 0.0], [-6e-06, -0.0, 3.993344], [2.823494, 2.8235, 3.993344], [2.823507, 3e-06, 1.99668], [-1.3e-05, 2.823503, 1.996664], [2.823481, -3e-06, 5.990008], [1e-06, 2.823497, 5.990024]]}}], "superlattice": {"thicknesses_A": {"K₀.₅Ag₀.₅NbO₃": 21.8, "KTa₀.₅Nb₀.₅O₃": 26.0}, "atoms_held": [1, 3, 6, 8, 11, 14, 17, 20, 23, 26, 29, 31, 34, 36, 39, 42, 45, 48, 51, 53, 56, 59, 63, 66, 70, 73, 76, 79, 82, 85, 89, 92, 95, 98, 102, 105, 108, 111, 115, 118], "structure_before_relaxing_A": {"symbols": ["O", "O", "O", "O", "O", "O", "O", "O", "O", "O", "O", "O", "O", "O", "O", "O", "O", "O", "O", "O", "O", "O", "O", "O", "O", "O", "O", "O", "O", "O", "O", "O", "O", "Nb", "Nb", "Nb", "Nb", "Nb", "Nb", "Nb", "Nb", "Nb", "Nb", "Nb", "K", "K", "K", "Ag", "Ag", "Ag", "K", "K", "Ag", "Ag", "Ag", "O", "O", "O", "O", "O", "O", "O", "O", "O", "O", "O", "O", "O", "O", "O", "O", "O", "O", "O", "O", "O", "O", "O", "O", "O", "O", "O", "O", "O", "O", "O", "O", "O", "O", "O", "O", "O", "O", "O", "Ta", "Ta", "Ta", "Nb", "Nb", "Nb", "Nb", "Nb", "Nb", "Nb", "Ta", "Ta", "Ta", "K", "K", "K", "K", "K", "K", "K", "K", "K", "K", "K", "K", "K"], "cell": [[5.647, 0.0, 0.0], [0.0, 5.647, 0.0], [-3.9e-05, 0.0, 47.801364]], "positions": [[1.412506, 1.410947, 47.79959], [1.412545, 1.410947, 7.941727], [1.412545, 1.410947, 15.885228], [4.237133, 1.413621, 7.941321], [4.237133, 1.413621, 15.884822], [1.409867, 4.233379, 0.00218], [1.409867, 4.233379, 7.945681], [1.409867, 4.233379, 15.889182], [4.234455, 4.236053, 7.945274], [4.234455, 4.236053, 15.888775], [5.646767, 0.003247, 1.985875], [5.646767, 0.003247, 9.929376], [5.646767, 0.003247, 17.872877], [2.823657, 2.821121, 1.985875], [2.823657, 2.821121, 9.929376], [2.823657, 2.821121, 17.872877], [1.412545, 1.410947, 3.973524], [1.412545, 1.410947, 11.917025], [1.412545, 1.410947, 19.860526], [4.237133, 1.413621, 3.97393], [4.237133, 1.413621, 11.917431], [4.237133, 1.413621, 19.860932], [1.409867, 4.233379, 3.96957], [1.409867, 4.233379, 11.913071], [1.409867, 4.233379, 19.856572], [4.234455, 4.236053, 3.969977], [4.234455, 4.236053, 11.913478], [4.234455, 4.236053, 19.856979], [0.000233, 5.643753, 5.957626], [0.000233, 5.643753, 13.901127], [2.823343, 2.825879, 5.957626], [2.823343, 2.825879, 13.901127], [2.823343, 2.825879, 21.844628], [0.0, -0.0, 0.0], [0.0, -0.0, 7.943501], [0.0, -0.0, 15.887002], [2.8235, 2.8235, 7.943501], [2.8235, 2.8235, 15.887002], [0.0, -0.0, 3.97175], [0.0, -0.0, 11.915251], [0.0, -0.0, 19.858752], [2.8235, 2.8235, 3.97175], [2.8235, 2.8235, 11.915251], [2.8235, 2.8235, 19.858752], [2.82342, 7.1e-05, 1.985875], [2.82342, 7.1e-05, 9.929376], [2.82342, 7.1e-05, 17.872877], [6.3e-05, 2.824163, 1.985875], [6.3e-05, 2.824163, 9.929376], [6.3e-05, 2.824163, 17.872877], [2.82358, 5.646929, 5.957626], [2.82358, 5.646929, 13.901127], [5.646937, 2.822837, 5.957626], [5.646937, 2.822837, 13.901127], [5.646937, 2.822837, 21.844628], [1.410695, 1.41068, 23.841294], [1.410683, 1.41068, 31.827982], [1.410671, 1.41068, 39.81467], [4.23631, 1.410696, 23.841299], [4.236298, 1.410696, 31.827987], [4.236286, 1.410696, 39.814675], [4.236313, 1.410696, -1e-06], [1.410684, 4.236304, 23.841301], [1.410672, 4.236304, 31.827989], [1.41066, 4.236304, 39.814677], [4.236299, 4.23632, 23.841306], [4.236287, 4.23632, 31.827994], [4.236275, 4.23632, 39.814682], [4.236302, 4.23632, 6e-06], [-7e-06, 1e-05, 25.836424], [-1.9e-05, 1e-05, 33.823112], [-3.1e-05, 1e-05, 41.8098], [2.823495, 2.82351, 25.83952], [2.823483, 2.82351, 33.826208], [2.823471, 2.82351, 41.812896], [1.412804, 1.412804, 27.834643], [1.412792, 1.412804, 35.821331], [1.41278, 1.412804, 43.808019], [4.234189, 1.41282, 27.834638], [4.234177, 1.41282, 35.821326], [4.234165, 1.41282, 43.808014], [1.412793, 4.23418, 27.83465], [1.412781, 4.23418, 35.821338], [1.412769, 4.23418, 43.808026], [4.234178, 4.234196, 27.834645], [4.234166, 4.234196, 35.821333], [4.234154, 4.234196, 43.808021], [1e-06, 5.64699, 21.846176], [-1.1e-05, 5.64699, 29.832864], [-2.3e-05, 5.64699, 37.819552], [-3.5e-05, 5.64699, 45.80624], [2.823486, 2.82349, 29.829767], [2.823474, 2.82349, 37.816455], [2.823462, 2.82349, 45.803143], [-3e-06, -0.0, 23.8413], [-1.5e-05, -0.0, 31.827988], [-2.7e-05, -0.0, 39.814676], [2.823497, 2.8235, 23.8413], [2.823485, 2.8235, 31.827988], [2.823473, 2.8235, 39.814676], [2.8235, 2.8235, 0.0], [-9e-06, -0.0, 27.834644], [-2.1e-05, -0.0, 35.821332], [-3.3e-05, -0.0, 43.80802], [2.823491, 2.8235, 27.834644], [2.823479, 2.8235, 35.821332], [2.823467, 2.8235, 43.80802], [2.823504, 3e-06, 25.83798], [2.823492, 3e-06, 33.824668], [2.82348, 3e-06, 41.811356], [-1.6e-05, 2.823503, 25.837964], [-2.8e-05, 2.823503, 33.824652], [5.64696, 2.823503, 41.81134], [2.82349, 5.646997, 21.84462], [2.823478, 5.646997, 29.831308], [2.823466, 5.646997, 37.817996], [2.823454, 5.646997, 45.804684], [-2e-06, 2.823497, 29.831324], [-1.4e-05, 2.823497, 37.818012], [-2.6e-05, 2.823497, 45.8047]]}, "structure_after_relaxing_A": {"symbols": ["O", "O", "O", "O", "O", "O", "O", "O", "O", "O", "O", "O", "O", "O", "O", "O", "O", "O", "O", "O", "O", "O", "O", "O", "O", "O", "O", "O", "O", "O", "O", "O", "O", "Nb", "Nb", "Nb", "Nb", "Nb", "Nb", "Nb", "Nb", "Nb", "Nb", "Nb", "K", "K", "K", "Ag", "Ag", "Ag", "K", "K", "Ag", "Ag", "Ag", "O", "O", "O", "O", "O", "O", "O", "O", "O", "O", "O", "O", "O", "O", "O", "O", "O", "O", "O", "O", "O", "O", "O", "O", "O", "O", "O", "O", "O", "O", "O", "O", "O", "O", "O", "O", "O", "O", "O", "Ta", "Ta", "Ta", "Nb", "Nb", "Nb", "Nb", "Nb", "Nb", "Nb", "Ta", "Ta", "Ta", "K", "K", "K", "K", "K", "K", "K", "K", "K", "K", "K", "K", "K"], "cell": [[5.647, 0.0, 0.0], [0.0, 5.647, 0.0], [-3.9e-05, 0.0, 47.801364]], "positions": [[1.411688, 1.412712, 47.802955], [1.412545, 1.410947, 7.941727], [1.410803, 1.41265, 15.886665], [4.237133, 1.413621, 7.941321], [4.235479, 1.412004, 15.886372], [1.412581, 4.235805, 0.001971], [1.409867, 4.233379, 7.945681], [1.411429, 4.235175, 15.889533], [4.234455, 4.236053, 7.945274], [4.23616, 4.234518, 15.889351], [5.647147, 0.001286, 1.987215], [5.646767, 0.003247, 9.929376], [5.646788, 0.002468, 17.87607], [2.824083, 2.823308, 1.986011], [2.823657, 2.821121, 9.929376], [2.823563, 2.822781, 17.874993], [1.410862, 1.412974, 3.973667], [1.412545, 1.410947, 11.917025], [1.410885, 1.413907, 19.86057], [4.23535, 1.411929, 3.974056], [4.237133, 1.413621, 11.917431], [4.235074, 1.41291, 19.8607], [1.411927, 4.235244, 3.971871], [1.409867, 4.233379, 11.913071], [1.411778, 4.236409, 19.859204], [4.236283, 4.234282, 3.972111], [4.234455, 4.236053, 11.913478], [4.236132, 4.235439, 19.859328], [0.000327, 5.644611, 5.957723], [0.000233, 5.643753, 13.901127], [2.82328, 2.8252, 5.957639], [2.823343, 2.825879, 13.901127], [2.82354, 2.825564, 21.849506], [-0.000627, 0.000531, 0.002727], [0.0, 0.0, 7.943501], [-2.7e-05, -1.6e-05, 15.888574], [2.8235, 2.8235, 7.943501], [2.823461, 2.823682, 15.888437], [0.000134, -4.9e-05, 3.972485], [0.0, 0.0, 11.915251], [-3.1e-05, 0.001187, 19.862918], [2.823616, 2.823676, 3.972475], [2.8235, 2.8235, 11.915251], [2.82349, 2.824551, 19.862212], [2.823398, 0.000285, 1.985185], [2.82342, 7.1e-05, 9.929376], [2.823344, 0.000353, 17.875377], [-0.000438, 2.823946, 1.996456], [6.3e-05, 2.824163, 9.929376], [-0.000239, 2.823711, 17.872531], [2.823654, 5.646983, 5.957371], [2.82358, 5.646929, 13.901127], [5.647225, 2.823481, 5.961029], [5.646937, 2.822837, 13.901127], [5.647194, 2.826407, 21.832827], [1.411307, 1.411085, 23.83646], [1.410683, 1.41068, 31.827982], [1.410478, 1.411066, 39.814734], [4.236847, 1.412011, 23.836351], [4.236298, 1.410696, 31.827987], [4.236013, 1.410596, 39.814748], [4.235273, 1.411679, 47.802996], [1.410608, 4.236981, 23.836841], [1.410672, 4.236304, 31.827989], [1.410963, 4.236552, 39.814557], [4.235738, 4.237885, 23.836859], [4.236287, 4.23632, 31.827994], [4.236459, 4.236097, 39.814563], [4.236671, 4.234628, 0.00181], [8.2e-05, 0.00015, 25.831333], [-1.9e-05, 1e-05, 33.823112], [1.8e-05, -9.1e-05, 41.809097], [2.82362, 2.823828, 25.835792], [2.823483, 2.82351, 33.826208], [2.823502, 2.823887, 41.81324], [1.412522, 1.413033, 27.831027], [1.412792, 1.412804, 35.821331], [1.413245, 1.412693, 43.809068], [4.234299, 1.412674, 27.831022], [4.234177, 1.41282, 35.821326], [4.234829, 1.413564, 43.809081], [1.412938, 4.234485, 27.831107], [1.412781, 4.23418, 35.821338], [1.412343, 4.233957, 43.809467], [4.234624, 4.234096, 27.831127], [4.234166, 4.234196, 35.821333], [4.233946, 4.23486, 43.809469], [0.000144, 5.647856, 21.849965], [3.5e-05, 5.647034, 29.831155], [-2.3e-05, 5.64699, 37.819552], [0.000352, 5.647605, 45.805138], [2.823538, 2.823457, 29.827918], [2.823474, 2.82349, 37.816455], [2.823817, 2.823737, 45.803422], [0.000126, 0.000731, 23.834978], [-1.5e-05, 0.0, 31.827988], [-2.1e-05, 5.6e-05, 39.814705], [2.823617, 2.824493, 23.835586], [2.823485, 2.8235, 31.827988], [2.823481, 2.823577, 39.815051], [2.822888, 2.823859, 0.002271], [8.3e-05, 3.2e-05, 27.831674], [-2.1e-05, 0.0, 35.821332], [0.000103, 0.000245, 43.807672], [2.823588, 2.823526, 27.831844], [2.823479, 2.8235, 35.821332], [2.823593, 2.823797, 43.808927], [2.823587, 0.000135, 25.835208], [2.823492, 3e-06, 33.824668], [2.8235, 0.000178, 41.811682], [8.6e-05, 2.823681, 25.827465], [5.646972, 2.823503, 33.824652], [5.647005, 2.823652, 41.812375], [2.823631, 5.648918, 21.846505], [2.823528, 5.646984, 29.829786], [2.823466, 5.646997, 37.817996], [2.823605, 5.647338, 45.807507], [3e-05, 2.823512, 29.829255], [-1.4e-05, 2.823497, 37.818012], [4.7e-05, 2.823873, 45.816081]]}}, "run_times": ["r²SCAN relaxation of a strained layer in the DFT code, 4 runs (20 atoms): 31 to 83 s each on 16 vCPUs (AMD EPYC, Intel Xeon).", "r²SCAN bands and permittivity of a strained layer in the DFT code, 2 runs (20 atoms): 55 to 112 s each on 16 vCPUs (AMD EPYC, Intel Xeon).", "r²SCAN, HSE06, dielectric-dependent hybrid and spin–orbit levels of a strained layer in the DFT code, 2 runs (20 atoms): 58 to 175 s each on 16 vCPUs (AMD EPYC, Intel Xeon).", "r²SCAN relaxation of the superlattice (120 atoms): 177 s on 16 vCPUs (Intel Xeon)."]}